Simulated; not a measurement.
{"formula": "CoNiRhIr", "space_group": "R3m", "property": "orbital make-up of the electronic states", "method": {"name": "r²SCAN, with Löwdin's projections of the states", "program": "our DFT code", "known_error": "In our tests on 61 crystals, our DFT code and VASP agreed within 0.05 eV on a centre and 1 point on a share nine times in ten, but another choice of orbitals often changes a share by 10 to 60% of itself, and typically moves a centre by 0.1 eV, or by 0.3 for an early metal's d and 0.7 for a metal's p."}, "notes": ["Our DFT code projects the states on free atoms' orbitals, made orthogonal by Löwdin's method, and our own script averages over energy, so counts and shares are approximate.", "A shell's centre is the mean energy of the middle 80% of its filled states, over all its element's atoms, and its marks are the means around their 10% and 90% points. Its count includes its share of the bonds, so a formally empty shell has one too.", "Energies are from the Fermi level, and states are counted down to −12 eV. A shell may have gaps between its marks, so its centre is a mean and needn't be a level. Weight in a distant band can pull a mark far out, and the centre too.", "Densities of states are of both spins, and are converged to about 5%, except beside narrow peaks and in dips. Those at the Fermi level are averaged over about 0.1 eV, so beside a steep edge they take in its tail.", "The rest of the states lies in shells that aren't named, such as most elements' outer s, or in no orbital, as between the atoms. Most metals' empty p shells aren't projected on, so their neighbours' counts and shares take in part of that weight.", "These states are calculated without spin–orbit coupling, which would split Ir 5d.", "The remaining notes are on the crystal's structure and ground state.", "r²SCAN puts the magnetic metals Cr, Fe and Co too low in energy beside many of their compounds, so one that has been made can seem unstable, most of all where that element is among its competing phases.", "r²SCAN can give a metal moments that are too large, or that the real one lacks, and can choose the wrong order."], "values": {"filled_shells": {"Co 3d": {"electrons_per_atom": 7.7, "centre_eV": -2.95, "lower_mark_eV": -5.1, "upper_mark_eV": -0.9}, "Ni 3d": {"electrons_per_atom": 8.7, "centre_eV": -2.36, "lower_mark_eV": -4.2, "upper_mark_eV": -0.8}, "Rh 4d": {"electrons_per_atom": 8.2, "centre_eV": -3.13, "lower_mark_eV": -5.7, "upper_mark_eV": -0.7}, "Ir 5d": {"electrons_per_atom": 7.9, "centre_eV": -3.86, "lower_mark_eV": -6.6, "upper_mark_eV": -0.9}}, "states_at_the_fermi_level_per_eV_per_atom": 0.86, "mean_states_per_eV_per_atom_in_ranges_from_the_fermi_level": {"−1.5 to 0 eV": 1.29, "−0.3 to 0 eV": 0.89, "0 to 0.3 eV": 1.09, "0 to 1.5 eV": 0.98}, "shares_at_the_fermi_level_percent": {"Rh 4d": 28, "Ni 3d": 24, "Ir 5d": 20, "Co 3d": 20, "the rest": 9}, "states_at_the_fermi_level_per_eV_per_atom_of_its_element": {"Co 3d": 0.67, "Ni 3d": 0.82, "Rh 4d": 0.95, "Ir 5d": 0.68}}, "structure": {"cell": {"a": 2.642, "c": 25.021}, "sites": [["Co", "3a", 0, 0, 0], ["Ni", "3a", 0, 0, 0.2566], ["Rh", "3a", 0, 0, 0.84], ["Ir", "3a", 0, 0, 0.416]], "relaxed_in": "r²SCAN", "starting_structure": "a calculated one from the Alexandria database"}, "ground_state": {"method": "r²SCAN", "program": "our DFT code", "energy_above_hull_meV_per_atom": 77, "magnetic_order": "antiferromagnetic"}, "notes_on_the_results": {"notes": ["Within 1.5 eV of the Fermi level the density of states, per eV and atom and averaged over about 0.1 eV, is highest (1.78) at −1.35 eV. Within 1.5 eV of the Fermi level it is lowest (0.35) at the upper end of that range."]}, "run_times": {"this_property": ["Our DFT code, r²SCAN single point with density of states (8 atoms, 15×15×15 k-mesh, 28×28×28 k-mesh for the density of states, spin-polarised): 13 min on 16 vCPUs (Intel Xeon)."]}}